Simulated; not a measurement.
{"formula": "Rb2NaBAs2", "space_group": "C2/m", "property": "Bader charges", "method": {"name": "r²SCAN+rVV10, with Bader's analysis of the density", "program": "our DFT code", "known_error": "In our tests on over 100 crystals, our DFT code's and VASP's mean charges of an element differed by 0.01 e in the median, and by about 0.3 e at most, in perchlorates, where our DFT code's match a calculation with all the electrons."}, "notes": ["Sites are numbered by element in the order of the structure's list, and are given only where an element's atoms differ by 0.05 e or more.", "A Bader charge is not an oxidation state: in a salt it's usually smaller, and in an alloy it also counts how the atoms share the space.", "Our own script averages the atoms' charges, and gives any maximum of the density on a bond between two like atoms of a non-metal or metalloid to those atoms.", "The remaining notes are on the crystal's structure and ground state.", "The gap in r²SCAN+rVV10 is typically 20 to 30% too narrow, by our tests."], "structure": {"cell": {"a": 12.77, "b": 5.239, "c": 12.745, "beta": 120.02}, "sites": [["Rb", "4i", 0.3222, 0, 0.4061], ["Rb", "4i", 0.4904, 0, 0.8268], ["Na", "4i", 0.2067, 0, 0.8706], ["B", "2a", 0, 0, 0], ["B", "2c", 0, 0, 0.5], ["As", "4i", 0.0215, 0, 0.3653], ["As", "4i", 0.169, 0, 0.0863]], "relaxed_in": "r²SCAN+rVV10", "starting_structure": "a calculated one from the Alexandria database"}, "values": {"mean_charges_e": {"Rb": 0.77, "Na": 0.81, "B": -0.23, "As": -1.06}, "charges_of_unlike_sites_e": {"As1": -1.03, "As2": -1.08}, "mean_basin_volumes_Å3": {"Rb": 30.8, "Na": 11.0, "B": 16.8, "As": 46.4}}, "ground_state": {"method": "r²SCAN+rVV10", "program": "our DFT code", "energy_above_hull_meV_per_atom": 18, "magnetic_order": "none"}, "run_times": {"this_property": ["Our DFT code, r²SCAN+rVV10 single point with Bader charges (12 atoms, 120 k-points): 17 s on 16 vCPUs (Intel Xeon)."]}}